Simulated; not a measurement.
{"formula": "SrCu4Sb2", "space_group": "R-3m", "property": "relaxed structure and formation energy", "method": {"name": "r²SCAN", "program": "dft", "known_error": "On compounds other than oxides and halides in our tests, it missed measured formation enthalpies by 0.06 eV per atom and volumes by 1.6% on average. Its competing phases and elements may have used any of our builds. Put on one zero, their energies agreed within 0.13 meV per atom in nine of ten, but about one magnetic run in fifty ended in another state."}, "notes": ["A learned potential took the relaxation's first steps, and DFT finished it. No distortion of lower symmetry was looked for, except any that an order of spins or orbitals brings, so the crystal may be unstable against one.", "The values with spin–orbit coupling rest on a further run, with no atom moved. All the others leave it out.", "The hull is built from a list of measured and predicted phases of these elements, in the same method. Most of those were relaxed by a learned potential and then loosely by DFT, which in a few left the potential's cell as it was.", "In our tests the cohesive energies of 22 transition metals missed by 0.4 eV per atom on average, and a compound carries its elements' errors in proportion.", "The states at the Fermi level are averaged over about 0.1 eV.", "A label such as Cu1 counts that element's sites, in the structure's order.", "The formation energy is relative to fcc Sr (ferromagnetic in r²SCAN, unlike the real metal; the moments lower that metal by about 8 meV per Sr atom), fcc Cu and rhombohedral Sb.", "Our list of phases has no other structure of this formula, so none was compared."], "values": {"formation_energy_eV_per_atom": -0.296, "energy_above_hull_meV_per_atom": 64, "cohesive_energy_eV_per_atom": 3.5, "band_gap_eV": 0.0, "states_at_fermi_level_per_eV_per_atom": 0.28, "unenhanced_sommerfeld_coefficient_mJ_per_K2_per_mol_of_atoms": 0.66, "density_g_per_cm3": 7.15, "volume_Å3_per_atom": 19.41, "magnetic_order": "none", "formation_energy_with_spin_orbit_eV_per_atom": -0.294, "band_gap_with_spin_orbit_eV": 0.0, "states_at_fermi_level_with_spin_orbit_per_eV_per_atom": 0.27, "dimensions_of_bonding": 3, "is_polar": false, "nearest_neighbours_Å": {"Cu–Cu": 2.6, "Cu–Sb": 2.6, "Sr–Sb": 3.31}, "neighbours": {"Sr": "6 Sb at 3.31 Å and 8 Cu (2 at 3.52 and 6 at 3.80 Å)", "Cu1": "6 Cu (3 at 2.60 and 3 at 2.81 Å), 4 Sb (1 at 2.63 and 3 at 2.86 Å) and 1 Sr at 3.52 Å [3 more Cu at 3.17 Å]", "Cu2": "4 Cu (3 at 2.60 and 1 at 2.61 Å), 3 Sb at 2.60 Å and 3 Sr at 3.80 Å [3 more Cu at 3.17 Å]", "Sb": "7 Cu (3 at 2.60, 1 at 2.63 and 3 at 2.86 Å) and 3 Sr at 3.31 Å"}, "lowest_mixture_of_other_formulas": [{"formula": "SrCu2Sb2", "space_group": "P4/nmm", "share_of_atoms": 0.714, "formation_energy_eV_per_atom": -0.503, "structure_is_from": "the Materials Project"}, {"formula": "Cu", "share_of_atoms": 0.286}], "energy_above_that_mixture_meV_per_atom": 64}, "structure": {"cell": {"a": 4.344, "c": 24.938}, "sites": [["Sr", "3a", 0, 0, 0], ["Cu", "6c", 0, 0, 0.1413], ["Cu", "6c", 0, 0, 0.4478], ["Sb", "6c", 0, 0, 0.2468]], "relaxed_in": "r²SCAN", "before_relaxation": {"source": "a calculated one from the Alexandria database", "space_group": "R-3m", "cell": {"a": 4.382, "c": 25.026}, "sites": [["Sr", "3a", 0, 0, 0], ["Cu", "6c", 0, 0, 0.1413], ["Cu", "6c", 0, 0, 0.4468], ["Sb", "6c", 0, 0, 0.2476]]}}, "notes_on_the_results": {"notes": ["The relaxed crystal is itself among the listed phases, one built by analogy with a form of SrAg₄Sb₂.", "No lower state came from starting with parallel spins.", "Its electrons could fill whole bands, but these overlap the next by at least 1.13 eV."]}, "run_times": {"relaxation_and_ground_state": ["The learned potential PET-MAD, first guess at the structure, which DFT may not use (7 atoms): 9 s on 4 vCPUs (AMD EPYC).", "r²SCAN single point, 5 runs (7 atoms): from 8 s (256 k-points, light settings) to 17 s (256 k-points, spin-polarised, light settings) on 4 vCPUs (Intel Xeon), summing to 64 s.", "r²SCAN relaxation (7 atoms, 338 k-points, 5 steps): 20 s on 4 vCPUs (Intel Xeon).", "r²SCAN single point with band energies (7 atoms, 392 k-points, bands at 180 k-points): 29 s on 4 vCPUs (Intel Xeon).", "r²SCAN single point with density of states (7 atoms, 196 k-points, 1,568-point k-mesh for the density of states): 20 s on 4 vCPUs (Intel Xeon).", "r²SCAN+SOC single point with density of states (7 atoms, 196 k-points, 1,568-point k-mesh for the density of states): 28 s on 16 vCPUs (Intel Xeon).", "Together these used 17 vCPU-minutes."]}}